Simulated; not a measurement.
{"formula": "Fe2MnSn", "space_group": "I4mm", "property": "electric field gradients and quadrupole couplings", "method": {"name": "r²SCAN", "program": "dft", "known_error": "In our tests on 74 crystals, none a known magnet or with a U, 83 quadrupole couplings lay typically 10% from the measured ones, but small ones can be far off, and in four salts with nearly degenerate d orbitals Fe's Mössbauer splittings were mostly 1.6 to 3 times too large."}, "notes": ["The gradients are for atoms at rest. Vzz is the tensor's principal value of largest size. A coupling is the size of eQVzz/h, for the isotope's tabulated quadrupole moment Q (Stone, IAEA, INDC(NDS)-0833, 2021).", "Spin–orbit coupling is left out, which can move the gradients at and beside Sn. In our tests it moved some heavy elements' by next to nothing, and Bi's in Bi₂Se₃ by over half.", "The gradients are those of the magnetic state, whose order, uneven filling of the orbitals or slight distortion can give a site a gradient or an asymmetry that the structure's symmetry forbids. Where it makes a site's atoms differ, the largest is given. An NQR line leaves out the hyperfine field of that order, which would split it.", "The remaining notes are on the crystal's structure and ground state.", "r²SCAN puts the magnetic metals Cr, Fe and Co too low in energy beside many of their compounds, so one that has been made can seem unstable, most of all where that element is among its competing phases. r²SCAN puts grey tin, the reference for Sn, about 0.1 eV per atom too far below white tin, the metal (against the real difference in Mehl et al., arXiv:2010.07168). So a metal's formation energy can be about 0.1 eV too high for each Sn atom, as our fit to measured intermetallics also finds, with a wide scatter. That changes its energy above the hull only where elemental Sn is a competing phase.", "r²SCAN can give a metal moments that are too large, or that the real one lacks, and can choose the wrong order."], "caution": "Some of these results are doubtful; see the notes after them.", "structure": {"cell": {"a": 3.893, "c": 7.733}, "sites": [["Fe", "4b", 0, 0.5, 0], ["Mn", "2a", 0, 0, 0.2447], ["Sn", "2a", 0, 0, 0.7509]], "relaxed_in": "r²SCAN", "starting_structure": "a calculated one from the Alexandria database"}, "values": {"sites": {"Fe": {"Vzz_1e21_V_per_m2": -3.02, "asymmetry": 0.42}, "Mn": {"Vzz_1e21_V_per_m2": -1.62, "asymmetry": 0.0, "Vzz_axis": "along c", "isotope": "55Mn", "quadrupole_coupling_size_MHz": 13.0, "highest_NQR_line_MHz": 3.89}, "Sn": {"Vzz_1e21_V_per_m2": 3.58, "asymmetry": 0.0}}}, "ground_state": {"method": "r²SCAN", "program": "dft", "energy_above_hull_meV_per_atom": 132, "magnetic_order": "antiferromagnetic"}, "notes_on_the_results": {"notes": ["By Löwdin's projections, Mn's d orbitals hold 5.67 electrons, and dxy + dx²−y² − (dxz + dyz)/2 − dz² is +0.03, with z along the axis of Vzz. These counts move charge from anions to cations, so they compare only between sites with like neighbours, and to about 0.03 electron. A positive imbalance makes Vzz more positive, but uneven p orbitals, which aren't counted, often outweigh it.", "At Fe and Sn, a coarser mesh of k-points may change the gradient by up to a quarter, or by 0.04 × 10²¹ V/m² where it is small.", "The remaining notes are on the crystal's structure and ground state.", "The crystal's structure is within 0.1 Å of space group I4/mmm.", "The crystal's relaxation began in space group Fm-3m with 4 atoms in the primitive cell, and didn't keep that symmetry."]}, "run_times": {"this_property": ["r²SCAN single point with electric field gradients, 2 runs (8 atoms, spin-polarised): 32 s (1,536 k-points) and 54 s (3,388 k-points) on 16 vCPUs (AMD EPYC).", "r²SCAN single point (8 atoms, 810 k-points, spin-polarised): 64 s on 4 vCPUs (AMD EPYC).", "Together these used 27 vCPU-minutes."]}}